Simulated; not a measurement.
{"step": "AlH2(N(CH3)3)* → AlH2* + N(CH3)3*", "face": "Ru(0001)", "about": "Part of a network of reactions for the thermal atomic layer deposition of Ru on itself. The slab was cut from the crystal at rev-vdW-DF2's lattice (a = 2.711, c = 4.276 Å), and is 6.4 Å thick, with its lowest 50% of atoms held. In rev-vdW-DF2's tests of this slab with Cl, CO and an adatom, a finer k-mesh than the energies' moved an energy of adsorption by up to 0.01 eV (0.5%), a wider cell (where the site was the same) by 0.01 eV (0.6%), and more held layers by 0.07 eV (3.3%), where the percentages are of those energies' mean size.", "method": "Plane-wave PAW DFT in our DFT code. rev-vdW-DF2 made the structures and vibrations, from starts that learned potentials proposed, and r²SCAN+rVV10, optB88-vdW and RPBE are single points on those structures. optB88-vdW is close kin to rev-vdW-DF2, so their agreement shows little, and RPBE has no dispersion, so it binds large fragments too weakly. A star marks what is adsorbed. Each fragment is alone in its cell on a clean face, where a film that grows is crowded and rough. Energies are electronic, with no zero-point energy unless they say so. The slab is Ru64, with its lowest 32 atoms held, in a cell of 1.02 nm² by 30 Å, with a dipole correction. Its k-mesh is 2×2 shifted for structures and 3×3 shifted for energies, which are extrapolated from a Gaussian smearing of 0.2 eV. Each energy had a search for lower electronic states. rev-vdW-DF2's also tested for a magnet, and the other methods have spin only where it found one. Wavenumbers are with the slab held still, so by the reduced mass the stretch of a bond to one of its atoms is too low, by up to about half where that atom is much the lighter. Reactants and products are each at their lowest found, and apart, from runs that aren't among those timed here. Atoms count as bonded within 1.22 times the sum of their covalent radii plus 0.1 Å, and hollows of different stacking aren't told apart.", "search": "The learned potential PET-MAD began 18 scans and 40 guesses with the bonds half made, and refined the lowest, which it also tried at 24 other places. Another learned potential climbed from 32 copies of the lowest tops. DFT tried 3 of the lowest paths, and a lower one may exist. Moves between sites and conformers are taken to be faster than the step. One calculator jumped between all these structures, which is the likely cause of any warning on its trajectory's energy.", "known_errors": ["Against 15 barriers of small molecules on Ru, Rh, Ir and NiAl, derived from measurements (three are those of functionals that match molecular beams, one of them RPBE), the mean absolute error was 0.41 eV (46% of the mean size) in rev-vdW-DF2, 0.50 (55%) in r²SCAN+rVV10, 0.35 (39%) in optB88-vdW and 0.16 (18%) in RPBE. On average rev-vdW-DF2 put the 7 from the gas 0.56 eV (77%) too low, the 5 splittings on the surface 0.29 eV (31%) too low and the 3 recombinations 0.28 eV (22%) too high. In rev-vdW-DF2, 29 differences between them of over 0.2 eV (0.87 on average) were 58% off, and 86% had the right sign. So rev-vdW-DF2 missed our pass mark (0.2 eV and 25%, with differences under 50% off and 85% right in sign). RPBE met it. Trends between faces are barely tested. No measured case had a halogen, a precursor or a large ligand, or was on Mo or a silicide.", "In all 26 whole reactions that were checked against tabulated enthalpies (of metal halides, carbonyls and RuO₄), all four methods put the way from the gaseous precursor to the film too far uphill, by a mean 1.6 to 1.9 eV a molecule (47% to 57% of the mean size). Their spread doesn't show this error, and how it's shared among the steps is unknown.", "A random 162 steps were searched again on PET-MAD alone, about three times as hard and from another seed. In rev-vdW-DF2 its top was over 0.1 eV lower (about 14% of a typical barrier) in 24, and that much higher in 11. Only 10 of the lower ones were converged saddles that lead to the products, and those were at most 0.5 eV lower.", "As a test of the program alone, VASP made r²SCAN+rVV10 single points on the same structures for 1099 steps of smaller fragments without spin. Its barriers differed from our DFT code's by a mean 0.004 eV (0.6% of their mean size), and by at most 0.03."], "outcome": "The top is a saddle that was converged on DFT's forces, with a negative curvature along its mode. DFT relaxations from its two sides gave the structures before and after it. Those could stop at 0.05 eV/Å, so either may be a shelf and no true minimum.", "top_above_the_reactants_eV": {"rev-vdW-DF2": 1.34, "r²SCAN+rVV10": 1.54, "optB88-vdW": 1.25, "RPBE": 1.24, "range": "0.30 eV, 22% of their mean size (0.29 eV without RPBE)"}, "reaction_energy_eV": {"rev-vdW-DF2": 0.55, "r²SCAN+rVV10": 0.61, "optB88-vdW": 0.51, "RPBE": 0.98, "range": "0.47 eV, 71% of their mean size (0.10 eV without RPBE)", "signs": "agree"}, "rates": {"about": "By transition-state theory, at kT/h over the highest in free energy of the top and the two sides, with no tunnelling, diffusion or count of equivalent paths. Where two fragments meet, a constant is per site, and is to be multiplied by both coverages. The adsorbate's atoms vibrate harmonically on a rigid slab, with imaginary modes and those under 50 cm⁻¹ raised to that, which understates the entropy of what is loosely bound.", "°C": [200, 300, 400], "forward": {"rev-vdW-DF2_zero_point_change_to_the_top_eV": -0.08, "rev-vdW-DF2_prefactor_over_the_top_at_300_°C_per_s": "3.6e+13", "log10_rate_constant_per_s": {"rev-vdW-DF2": [0.1, 2.5, 4.2], "r²SCAN+rVV10": [-2.0, 0.7, 2.7], "optB88-vdW": [1.1, 3.3, 4.9], "RPBE": [1.2, 3.4, 5.0], "range": [3.2, 2.7, 2.3], "range_without_RPBE": [3.1, 2.6, 2.2]}}, "backward": {"rev-vdW-DF2_zero_point_change_to_the_top_eV": -0.01, "rev-vdW-DF2_prefactor_over_the_top_at_300_°C_per_s": "3.7e+13", "log10_rate_constant_per_s": {"rev-vdW-DF2": [5.2, 6.7, 7.8], "r²SCAN+rVV10": [3.8, 5.5, 6.7], "optB88-vdW": [5.8, 7.2, 8.2], "RPBE": [10.9, 11.4, 11.8], "range": [7.1, 5.9, 5.1], "range_without_RPBE": [2.0, 1.7, 1.5]}}}, "in_rev-vdW-DF2": {"apart": {"AlH2(N(CH3)3)*": "Al to 3 Ru; H to 1 Ru (×2)", "AlH2*": "Al to 3 Ru; H to 1 Ru", "N(CH3)3*": "N to 1 Ru"}, "along_the_path": {"before": {"eV_against_the_top_on_the_structures_mesh": -1.33, "parting_Al1–N6_Å": 2.0, "bonded": "Al to 3 Ru; H to 1 Ru (×2)"}, "top": {"eV_against_the_top_on_the_structures_mesh": 0.0, "parting_Al1–N6_Å": 3.21, "bonded": "Al to 3 Ru; H to 1 Ru"}, "after": {"eV_against_the_top_on_the_structures_mesh": -0.45, "parting_Al1–N6_Å": 3.9, "bonded": "Al to 3 Ru; N to 1 Ru; H to 1 Ru"}}, "at_the_top": {"bonds_to_the_slab_Å": {"Al1–Ru(s)": [2.48, 2.49, 2.8], "H16–Ru(s)": [1.69]}, "own_bonds_Å": {"C2–N6": 1.46, "N6–C7": 1.46, "N6–C11": 1.46, "Al1–H15": 1.59, "Al1–H16": 1.91}, "bader_charge_e": 0.78, "bader_charges_e": {"Al1": 1.84, "C2": 0.32, "N6": -0.97, "C7": 0.32, "C11": 0.32}, "work_function_eV": {"clean": 5.3, "with_it": 4.6}, "d_band_centre_of_the_bonded_atoms_when_clean_eV": -1.46, "largest_move_of_a_slab_atom_Å": 0.09, "wavenumbers_cm-1": "93i 30 43 51 68 119 129 183 267 281 304 319 365 390 413 424 470 520 759 813 1013 1014 1031 1070 1083 1162 1245 1247 1371 1389 1400 1417 1420 1430 1446 1447 1456 1690 1865 2827 2844 2851 2897 2962 2963 2976 3021 3029", "structure_Å": "Al1 0.00 0.00 2.02; C2 2.85 -0.07 4.11; H3 3.44 0.03 5.05; H4 3.43 -0.67 3.40; H5 1.92 -0.60 4.34; N6 2.55 1.24 3.53; C7 3.80 1.95 3.26; H8 3.59 2.93 2.79; H9 4.44 1.36 2.58; H10 4.38 2.13 4.20; C11 1.71 2.05 4.41; H12 0.77 1.52 4.62; H13 1.47 3.00 3.91; H14 2.22 2.27 5.37; H15 -0.29 -0.20 3.57; H16 -0.38 1.85 1.70; Ru(s) -0.34 1.46 0.05; Ru(s) 1.08 -0.99 0.01; Ru(s) -1.71 -0.97 0.03"}}, "run_times": ["a search for a fragment's poses with the learned potential PET-MAD (80 atoms): 506 s on 16 vCPUs (AMD EPYC).", "a search for a step's saddles with the learned potential PET-MAD (80 atoms): 2,118 s on 16 vCPUs (Intel Xeon).", "rev-vdW-DF2 search for a saddle and its ends in our DFT code, with the learned potential PET-MAD choosing the steps, 2 runs (80 atoms): 1,177 to 3,586 s each on 16 vCPUs (AMD EPYC, Intel Xeon).", "rev-vdW-DF2 relaxation of a slab in our DFT code (64 atoms): 29 s on 16 vCPUs (AMD EPYC).", "rev-vdW-DF2 single point on a slab in our DFT code, with a search for lower electronic states, 3 runs (64 to 80 atoms): 47 to 662 s each on 16 vCPUs (Intel Xeon).", "r²SCAN+rVV10 single point on a slab in our DFT code, with a search for lower electronic states, 2 runs (64 to 80 atoms): 171 to 332 s each on 16 vCPUs (AMD EPYC, Intel Xeon).", "optB88-vdW single point on a slab in our DFT code, with a search for lower electronic states, 2 runs (64 to 80 atoms): 92 to 94 s each on 16 vCPUs (Intel Xeon).", "RPBE single point on a slab in our DFT code, with a search for lower electronic states, 2 runs (64 to 80 atoms): 53 to 211 s each on 16 vCPUs (AMD EPYC, Intel Xeon).", "searches for saddles and their ends with a learned potential, and not DFT (80 atoms): 13 s on one shared H100.", "rev-vdW-DF2 force constants of an adsorbate by finite differences in our DFT code, 3 runs (80 atoms): 542 to 847 s each on 16 vCPUs (AMD EPYC)."]}